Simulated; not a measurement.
{"formula": "Ga3AlAs4", "space_group": "P-43m", "property": "a dopant's or impurity's charge states, levels and formation energy", "of": {"defect": "Cd on Ga's site"}, "series": ["Guests on Ga's site in Ga3AlAs4 (P-43m)", "Cd on Ga's site in different crystals"], "results": {"r²SCAN": {"method": {"name": "r²SCAN supercell at one k-point, searched from several starting structures in PBEsol, corrected for its size, and set against HSE06's band edges, with the energies of the states that are stable or nearly so from a larger supercell of 96 atoms at four k-points", "program": "VASP 6.6.1 for the supercells and the alignment of the band edges, and our DFT code for the host's permittivities, gap in HSE06 and competing phases, with our own scripts for the search, the relaxations and the size correction", "known_error": "As it's run here, 23 levels of single acceptors were 0.20 eV from measured ones on average, or 48% of their mean depth, and mostly too deep. It gave no value for 1 more, which may be the harder ones. The tests of the method as it's run here weren't blind: the calculation, and our rules for which values count, were refined after results on those cases had been seen, though nothing was fitted to them. With earlier builds and no larger supercell, a blind test missed our pass mark on 15 acceptors, whose depths were 0.20 eV from measured ones on average (75% of the mean depth), and mostly too large. Formation energies were checked only for 8 interstitial 3d metals in Si, and were 0.43 eV (16%) from measured ones on average, and mostly too low.", "formation_energies": "They are VASP's, all lowered by 0.01 eV, which is our DFT code's difference from it on single points at a charge of −1, each with its own elements. That is because VASP's PAW files here are lighter."}, "values": {"host_band_gap_in_HSE06_eV": 1.67, "stable_charges": [0, -1], "transition_levels": [{"charges": "0/-1", "rests_on": "a hydrogen-like model with r²SCAN's band mass", "above_valence_band_eV": 0.04, "below_conduction_band_eV": 1.63, "kind": "shallow acceptor"}], "formation_energy_with_fermi_level_at_valence_band_top_eV": {"0": 1.04, "-1": 1.08}, "formation_energy_with_fermi_level_in_mid_gap_eV": 0.25, "growth_for_these_energies": {"favours_the_defect": "most", "chemical_potentials_from_elements_at_0_K_eV": {"Cd": -0.23, "Ga": -0.8}, "in_equilibrium_with": ["solid CdAs₂ from the Materials Project", "solid Cd₃As₂ from the Materials Project", "solid GaAs from the Materials Project"]}}, "bader_charges": {"method": "Bader's partition of r²SCAN's density in our DFT code, on VASP's structures and spins, in units of e. They are usually much smaller than formal charges.", "by_the_cell's_charge": {"−1": {"guest": 0.52, "atom_that_it_replaces": 0.77, "nearest_neighbours": [{"element": "As", "count": 4, "mean_charge": -1.15, "in_the_perfect_crystal": -1.1}]}}}, "second_code": {"method": "Our DFT code repeated the stable states in r²SCAN as single points on VASP's structures and spins, with its own PAW files and its own energies of the elements. It then searched each for a lower electronic state, with the spin free and the atoms held. The structures, the band edges, any change in a larger supercell and any hydrogen-like estimate are taken from the first calculation, so those aren't checked.", "formation_energy_from_the_elements_in_mid_gap": {"VASP_eV": 0.82, "dft_eV": 0.81, "difference_as_percent": -1.0}, "search_by_charge": {"−1": "It found no state more than 0.05 eV lower."}}}, "HSE06": {"method": {"name": "HSE06 supercell at one k-point, with the atoms relaxed from where r²SCAN left them after a search in PBEsol, and corrected for its size, with r²SCAN's changes of energy in a larger supercell of 96 atoms at four k-points", "program": "Our DFT code, after the semilocal runs in VASP 6.6.1, with our own scripts for the search, the relaxations and the size correction", "known_error": "As it's run here, 22 levels of single acceptors were 0.12 eV from measured ones on average, or 29% of their mean depth. It gave no value for 2 more, which may be the harder ones. The tests of the method as it's run here weren't blind: the calculation, and our rules for which values count, were refined after results on those cases had been seen, though nothing was fitted to them."}, "values": {"host_band_gap_eV": 1.67, "stable_charges": [0, -1], "transition_levels": [{"charges": "0/-1", "rests_on": "a hydrogen-like model with r²SCAN's band mass", "above_valence_band_eV": 0.04, "below_conduction_band_eV": 1.63, "kind": "shallow acceptor"}]}}, "DD-RSH-CAM": {"method": {"name": "DD-RSH-CAM supercell at one k-point, with the atoms relaxed from where r²SCAN left them after a search in PBEsol, and corrected for its size, with r²SCAN's changes of energy in a larger supercell of 96 atoms at four k-points", "program": "Our DFT code, after the semilocal runs in VASP 6.6.1, with our own scripts for the search, the relaxations and the size correction", "known_error": "As it's run here, 20 levels of single acceptors were 0.53 eV from measured ones on average, or 122% of their mean depth, and mostly too deep. We count that as a miss. It gave no value for 4 more, which may be the harder ones. The tests of the method as it's run here weren't blind: the calculation, and our rules for which values count, were refined after results on those cases had been seen, though nothing was fitted to them."}, "values": {"host_band_gap_eV": 1.89, "stable_charges": [0, -1], "transition_levels": [{"charges": "0/-1", "rests_on": "a hydrogen-like model with r²SCAN's band mass", "above_valence_band_eV": 0.04, "below_conduction_band_eV": 1.85, "kind": "shallow acceptor"}]}}}, "agreement": "The functionals r²SCAN, HSE06 and DD-RSH-CAM agree that this defect can turn negative (an acceptor level), and that it is stable at a charge of 0 and −1. A level counts here however deep it is, and needn't dope the crystal. The one level that can be compared is (0/−1): r²SCAN, HSE06 and DD-RSH-CAM make it shallow by the same hydrogen-like model, and differ by under 1% of the gap. These results aren't independent: the hybrids start from r²SCAN's structures and spins, or from each other's, and try no other charge, and r²SCAN takes HSE06's band edges.", "formation_energy_from_the_elements_in_mid_gap": {"about": "The guest comes from its element at 0 K, and any atom that it replaces returns to its own, so no compound limits their chemical potentials. The Fermi level is in the middle of HSE06's gap, and each method has its own lowest charge there. The elements have r²SCAN's structures and magnetic orders in each method, but for weak moments and moves worth under 0.05 eV, and any change that r²SCAN found in a larger supercell is added in each. Unless it's noted otherwise, the r²SCAN and rev-vdW-DF2 values are VASP's, shifted by our DFT code's difference from it on single points in r²SCAN. The HSE06 value comes from the same code and supercells as its levels, with no dispersion forces. The rev-vdW-DF2 value comes from single points in VASP on r²SCAN's structures and spins, at each charge within 0.5 eV of the lowest in r²SCAN. HSE06's and rev-vdW-DF2's formation energies haven't been checked against measurements.", "r²SCAN": {"program": "VASP, shifted towards our DFT code", "charge": -1, "energy_eV": 0.81}, "HSE06": {"program": "our DFT code", "charge": -1, "energy_eV": 0.93, "by_charge_with_fermi_level_at_valence_band_top_eV": {"−1": 1.76}}, "rev-vdW-DF2": {"program": "VASP, shifted towards our DFT code", "charge": -1, "energy_eV": 0.88}, "agreement": {"on_the_sign": "they agree", "spread_eV": 0.12, "spread_as_percent_of_the_mean_size": 14}}, "explaining_quantities": {"about": "These are for the first supercell, and the charges that came out stable, except those whose energy is only an estimate. Each functional relaxes from the last one's structure, and stops once it's predicted to gain under 8 meV more (16 in r²SCAN, after its first step), so distances may be a few hundredths of an Å off its own minimum, or still the last one's. One k-point can split bonds that should be equal, by as much as 6% for a soft centre in a narrow gap, and so a splitting of that size doesn't show a real distortion. A guest's move off its site may be false too. Orbitals are Kohn–Sham ones at the supercell's one k-point, which misses the band edges, and count from that functional's own valence-band top with no correction for the cell's charge, so they aren't transition levels. The nearest atoms needn't all be bonded.", "host_band_edges_on_r²SCAN's_structure_with_the_mean_potentials_aligned": {"r²SCAN": {"valence_band_top_eV": 0.0, "conduction_band_bottom_eV": 1.28}, "HSE06": {"valence_band_top_eV": -0.18, "conduction_band_bottom_eV": 1.49}}, "host_static_permittivity_in_r²SCAN_principal_values": [12.6, 12.6, 12.6], "r²SCAN": {"moments_and_shares": "within VASP's atomic spheres", "nearest_atoms_of_the_replaced_atom_Å": {"As": [2.46, 2.46, 2.46, 2.46]}, "by_charge": {"-1": {"nearest_atoms_Å": {"As": [2.59, 2.59, 2.59, 2.59]}, "guest_off_its_site_Å": 0.0, "largest_move_of_a_host_atom_Å": 0.14, "the_cell's_moment_μB": 0, "highest_filled_orbital": {"eV": -0.35, "percent_on_the_guest": 7}, "lowest_empty_orbital": {"eV": 2.0, "percent_on_the_guest": 1}}}}, "HSE06": {"moments_and_shares": "Hirshfeld's and Voronoi's, in our DFT code", "nearest_atoms_of_the_replaced_atom_Å": {"As": [2.46, 2.46, 2.46, 2.46]}, "by_charge": {"-1": {"nearest_atoms_Å": {"As": [2.58, 2.58, 2.58, 2.58]}, "guest_off_its_site_Å": 0.01, "largest_move_of_a_host_atom_Å": 0.13, "the_cell's_moment_μB": 0, "highest_filled_orbital": {"eV": -0.42, "percent_on_the_guest": 6}, "lowest_empty_orbital": {"eV": 2.33, "percent_on_the_guest": 1}}}}, "DD-RSH-CAM": {"moments_and_shares": "Hirshfeld's and Voronoi's, in our DFT code", "nearest_atoms_of_the_replaced_atom_Å": {"As": [2.46, 2.46, 2.46, 2.46]}, "by_charge": {"-1": {"nearest_atoms_Å": {"As": [2.58, 2.58, 2.58, 2.58]}, "guest_off_its_site_Å": 0.01, "largest_move_of_a_host_atom_Å": 0.13, "the_cell's_moment_μB": 0, "highest_filled_orbital": {"eV": -0.39, "percent_on_the_guest": 6}, "lowest_empty_orbital": {"eV": 2.38, "percent_on_the_guest": 1}}}}}, "structure": {"host": {"relaxed_in": "r²SCAN", "relaxed_by": "our DFT code", "cell": {"a": 5.671}, "sites": [["Ga", "3c", 0, 0.5, 0.5], ["Al", "1a", 0, 0, 0], ["As", "4e", 0.2498, 0.2498, 0.2498]], "starting_structure": "an ordered model of a disordered alloy, made by putting other elements into a structure from the Materials Project or the Crystallography Open Database and relaxing it with the learned potential PET-OMat"}, "defect_in_r²SCAN": {"supercell_vectors_Å": [[-5.671, -5.671, 5.671], [-5.671, 5.671, 5.671], [-5.671, 0.0, -11.342]], "the_16_nearest_atoms_from_the_guest_by_charge_Å": {"-1": [["As", 1.49, -1.51, -1.49], ["As", -1.49, -1.51, 1.49], ["As", -1.49, 1.5, -1.5], ["As", 1.49, 1.5, 1.5], ["Ga", 2.85, -0.04, -2.84], ["Ga", -2.85, -0.04, 2.84], ["Ga", 2.85, 2.85, 0.03], ["Al", -0.02, 2.85, -2.85], ["Ga", -2.85, 2.85, -0.03], ["Ga", -2.85, 0.02, -2.85], ["Ga", 2.85, 0.02, 2.85], ["Al", 0.02, 2.85, 2.85], ["Ga", 2.86, -2.86, -0.03], ["Ga", -2.86, -2.87, 0.03], ["Al", 0.02, -2.86, -2.86], ["Al", -0.03, -2.86, 2.86]]}}}, "notes": {"on all the methods": ["Charges from +1 to −1 were calculated, in a supercell of 48 atoms whose images lie 9.8 Å apart. There, at one mean-value k-point, away from Γ, VASP relaxed 13 defect structures with PBEsol, and then, with r²SCAN, the best at each charge that the defect held. A relaxation stops, often at its first step in the second functional, once it is predicted to gain under 4 meV more in the first or 8 meV in the second (16 after its first step), and that gain is counted. One that runs out of steps may have up to 50 meV left. The size correction (after Kumagai and Oba) uses a static permittivity of 12.6. Of the structures in PBEsol, 4 began from random distortions, at a charge of −1. Where PBEsol left other forms near the best there, the lowest few were relaxed in r²SCAN too. That stage found no clearly lower state that is counted.", "Only the nearest neighbours are listed, so longer bonds may be left out.", "Every value leaves out spin–orbit coupling, which in r²SCAN narrows the host's gap by 0.10 eV (8%).", "The host was relaxed with its symmetry kept. On a coarser k-mesh that both codes took, VASP's gap with the supercell's PAW files differs from our DFT code's in HSE06 by −0.017 eV (−1.0%), and in DD-RSH-CAM by −0.084 eV (−4.5%). The conduction-band bottom is set by our DFT code's gap, so depths below it from VASP's cells would change by as much against VASP's own.", "DD-RSH-CAM's share of exact exchange comes from the electronic permittivity in r²SCAN, and wasn't made self-consistent. Fitted to the screening in the random-phase approximation on r²SCAN's bands, its inverse range is 1.20 Å⁻¹.", "The search can still miss a lower structure. In 91 settled defects of a random sample, twelve further random starting structures at each charge that they held lowered the least energy at some Fermi level by over 0.1 eV in 11, in r²SCAN's first supercell. The median of those falls was 0.4 eV (17% of the gap), and the largest 1.9 eV. Counting unstable charges too, 27 of 424 states fell by over 0.1 eV. This record's values include no such further random structures.", "To scale any error here, 0.1 eV is 6% of this crystal's gap in HSE06. The tests and other runs of ours that the methods' notes cite mostly used earlier builds of the programs."], "on r²SCAN": ["Aligned by the mean electrostatic potential, HSE06's valence-band top lies 0.18 eV below r²SCAN's, and its conduction-band bottom 0.21 eV above r²SCAN's, whose gap is 1.28 eV with the supercell's settings. Unless it is said below, a deep level stays put while those edges move, so its depth changes by that edge's shift.", "With r²SCAN, VASP also relaxed the states that are stable or nearly so in a larger supercell, of 96 atoms whose images lie 13.9 Å apart, and corrected them likewise. That changed their energies by +0.01 eV at −1. In that cell they and the perfect crystal were last relaxed with four k-points in place of one, which by itself changed their energies by up to 0.01 eV. The results include those changes, while the structures are the first cell's. Any other charge takes the change of the nearest one that was repeated. Counting from the valence-band top, the first cell alone gave (0/−1) shallow, about 0.043 eV from the valence-band top by a hydrogen-like model.", "The level (0/−1) is shallow: no deeper state of its hole was found by a search that began in PBEsol, and a hydrogen-like model with a calculated band mass of 0.5 free-electron masses binds it by roughly 0.043 eV.", "At a charge of −1, it has 4 As at 2.59 Å, where Ga had 4 As at 2.46 Å.", "These energies put the crystal 3 meV per atom above its competing phases of other formulas, which is within the functional's error, so it is taken as level with them, which narrows the chemical potentials' range or fixes them.", "With the Fermi level less than 0.59 eV below the conduction-band bottom its energy is below zero, so it would form until it had pushed the Fermi level back.", "The chemical potentials rest on energies at 0 K in r²SCAN, by our DFT code, of the elements, the host and any competing phases, each relaxed within its symmetry and searched for lower magnetic states in small cells. Those phases were picked from lists of known and predicted crystals by earlier calculations and learned potentials' estimates, so one may have been missed. Unmeasured cells that seem to be only the host with a little of the guest weren't counted."], "on HSE06": ["Our DFT code then relaxed the perfect cell and two of the defect's structures in HSE06, on the same lattice. The perfect cell's atoms hardly moved. The valence-band top and the gap of 1.67 eV are HSE06's by our DFT code for the crystal's own cell, whose atoms were relaxed likewise, but on a k-mesh and with its symmetry kept. That hardly changed the gap.", "At each structure's end our DFT code searched for a lower electronic state, with the net spin free. The atoms were held in that search, so it can miss a state that is lower only once they have moved. For the states that count it found none more than 0.03 eV lower.", "With r²SCAN, VASP also relaxed the states that are stable or nearly so in a larger supercell, of 96 atoms whose images lie 13.9 Å apart, and corrected them likewise. That changed their energies by +0.01 eV at −1. In that cell they and the perfect crystal were last relaxed with four k-points in place of one, which by itself changed their energies by up to 0.01 eV. HSE06 wasn't run in that cell, and its energies at those charges are given the same changes. Any other charge takes the change of the nearest one that was repeated.", "As the Fermi level rises through the gap, the defect's charge goes from 0 to −1. (0/−1) is shallow: no deeper state of its hole was found, and a hydrogen-like model with a calculated band mass of 0.5 free-electron masses binds it by roughly 0.043 eV. No positive state was found to be stable in the gap.", "Counting from the valence-band top, the study from r²SCAN's energies, in the same gap, has (0/−1) shallow, about 0.043 eV from the valence-band top by a hydrogen-like model.", "At a charge of −1, it has 4 As at 2.58 Å, where Ga had 4 As at 2.46 Å.", "The defect's own relaxation in HSE06 gained 0.01 eV at 0 and 0.00 eV at −1.", "A shallow level's depth isn't the hybrid's own, since the model takes the mass and permittivity that the study in r²SCAN used."], "on DD-RSH-CAM": ["Our DFT code then relaxed the perfect cell and two of the defect's structures in DD-RSH-CAM, on the same lattice. The perfect cell's atoms moved by up to 0.01 Å, which gained 0.01 eV, and the defect's structures were given the same moves beforehand. The valence-band top and the gap of 1.89 eV are DD-RSH-CAM's by our DFT code for the crystal's own cell, whose atoms were relaxed likewise, but on a k-mesh and with its symmetry kept. That widened the gap by 0.01 eV. DD-RSH-CAM's share of exact exchange falls from 100% at short range to 9% at long range, which is the inverse of the crystal's electronic permittivity, and is half way between at 0.4 Å.", "At each structure's end our DFT code searched for a lower electronic state, with the net spin free. The atoms were held in that search, so it can miss a state that is lower only once they have moved. For the states that count it found none more than 0.03 eV lower.", "With r²SCAN, VASP also relaxed the states that are stable or nearly so in a larger supercell, of 96 atoms whose images lie 13.9 Å apart, and corrected them likewise. That changed their energies by +0.01 eV at −1. In that cell they and the perfect crystal were last relaxed with four k-points in place of one, which by itself changed their energies by up to 0.01 eV. DD-RSH-CAM wasn't run in that cell, and its energies at those charges are given the same changes. Any other charge takes the change of the nearest one that was repeated.", "As the Fermi level rises through the gap, the defect's charge goes from 0 to −1. (0/−1) is shallow: no deeper state of its hole was found, and a hydrogen-like model with a calculated band mass of 0.5 free-electron masses binds it by roughly 0.043 eV. No positive state was found to be stable in the gap.", "Counting from the valence-band top, the study from r²SCAN's energies, in HSE06's gap of 1.7 eV, has (0/−1) shallow, about 0.043 eV from the valence-band top by a hydrogen-like model.", "At a charge of −1, it has 4 As at 2.58 Å, where Ga had 4 As at 2.46 Å.", "The defect's own relaxation in DD-RSH-CAM gained 0.01 eV at 0 and 0.00 eV at −1.", "A shallow level's depth isn't the hybrid's own, since the model takes the mass and permittivity that the study in r²SCAN used."]}, "run_times": ["HSE06 single point, with a search for lower states, in our DFT code (48 atoms): 113 s on 8 vCPUs (AMD EPYC).", "HSE06 relaxation, with a search for lower states, in our DFT code, 3 runs (48 atoms): 70 to 457 s each on 8 vCPUs (AMD EPYC, Intel Xeon).", "HSE06 band edges of the host in our DFT code (8 atoms): 5 s on 16 vCPUs (AMD EPYC).", "HSE06 relaxation of the host's own cell in our DFT code (8 atoms): 14 s on 8 vCPUs (AMD EPYC).", "HSE06 band edges of the host in our DFT code (8 atoms): 12 s on 8 vCPUs (AMD EPYC).", "DD-RSH-CAM single point, with a search for lower states, in our DFT code (48 atoms): 141 s on 8 vCPUs (AMD EPYC).", "DD-RSH-CAM relaxation, with a search for lower states, in our DFT code, 3 runs (48 atoms): 105 to 781 s each on 8 vCPUs (AMD EPYC, Intel Xeon).", "DD-RSH-CAM band edges of the host in our DFT code (8 atoms): 8 s on 16 vCPUs (AMD EPYC).", "DD-RSH-CAM relaxation of the host's own cell in our DFT code (8 atoms): 29 s on 8 vCPUs (Intel Xeon).", "DD-RSH-CAM band edges of the host in our DFT code (8 atoms): 76 s on 8 vCPUs (Intel Xeon).", "HSE06 single point of a reference in our DFT code, 2 runs (2 to 4 atoms): 17 to 23 s each on 8 vCPUs (AMD EPYC).", "r²SCAN single point, with a search for lower states, in our DFT code, 2 runs (48 atoms): 27 to 89 s each on 8 vCPUs (AMD EPYC, Intel Xeon).", "r²SCAN single point of a reference in our DFT code, 2 runs (2 to 4 atoms): 4 to 5 s each on 8 vCPUs (AMD EPYC)."]}